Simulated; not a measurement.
{"formula": "CuAu4", "space_group": "C2/m", "property": "electric field gradients and quadrupole couplings", "method": {"name": "r²SCAN", "program": "dft", "known_error": "These runs use's own PAW data, which differ from the ground state's."}, "notes": ["The gradients are for atoms at rest. Vzz is the tensor's principal value of largest size. A coupling is the size of eQVzz/h, for the isotope's tabulated quadrupole moment Q (Stone, IAEA, INDC(NDS)-0833, 2021). A site's number counts its element's sites in the structure's order.", "Spin–orbit coupling is left out, which can move the gradients at and beside Au. In our tests it moved some heavy elements' by next to nothing, and Bi's in Bi₂Se₃ by over half."], "caution": "Some of these results are doubtful; see the notes after them.", "values": {"sites": {"Cu": {"Vzz_1e21_V_per_m2": -0.55, "asymmetry": 0.35, "isotope": "63Cu", "quadrupole_coupling_size_MHz": 2.94, "highest_NQR_line_MHz": 1.5}, "Au1": {"Vzz_1e21_V_per_m2": 4.43, "asymmetry": 0.68, "Vzz_axis": "at 47° to its shortest bond (to Cu)", "isotope": "197Au", "quadrupole_coupling_size_MHz": 58.6, "highest_NQR_line_MHz": 31.5}, "Au2": {"Vzz_1e21_V_per_m2": -2.88, "asymmetry": 0.54, "Vzz_axis": "along b (towards a neighbouring Au)", "isotope": "197Au", "quadrupole_coupling_size_MHz": 38.1, "highest_NQR_line_MHz": 20.0}}}, "structure": {"cell": {"a": 10.105, "b": 2.875, "c": 7.253, "beta": 128.75}, "sites": [["Cu", "2a", 0, 0, 0], ["Au", "4i", 0.2182, 0, 0.8049], ["Au", "4i", 0.4121, 0, 0.6277]], "relaxed_in": "r²SCAN", "starting_structure": "a calculated one from the Alexandria database"}, "ground_state": {"method": "r²SCAN", "program": "dft", "energy_above_hull_meV_per_atom": 16, "magnetic_order": "none"}, "notes_on_the_results": {"notes": ["At Au2, a coarser mesh of k-points changes the gradient by 6%.", "By Löwdin's projections in the DFT code, Au1's d orbitals hold 9.77 electrons, and dxy + dx²−y² − (dxz + dyz)/2 − dz² is −0.01, with z along the axis of Vzz; Au2's d orbitals hold 9.78 electrons, and dxy + dx²−y² − (dxz + dyz)/2 − dz² is +0.01, with z along the axis of Vzz. These counts move charge from anions to cations, so they compare only between sites with like neighbours, and to about 0.03 electron. A positive imbalance makes Vzz more positive, but uneven p orbitals, which aren't counted, often outweigh it.", "The gradient at Au1 and Au2 is less sure than the known error says. Those of linear gold(I) were 11 to 38% too small, and those of square-planar gold(III) up to 1.9 mm/s off, most of all where the measured one is near zero.", "At Cu, a coarser mesh of k-points may change the gradient by up to a quarter, or by 0.04 × 10²¹ V/m² where it is small.", "The remaining notes are on the crystal's structure and ground state.", "Another structure of this formula, one from Alexandria in space group I4/mmm, lies 14 meV per atom below the crystal."]}, "run_times": {"this_property": ["r²SCAN single point with electric field gradients (5 atoms, 5,120 k-points): 34 s on 16 vCPUs (Intel Xeon).", "r²SCAN single point with electric field gradients on a coarser k-mesh as a check (5 atoms, 2,400 k-points): 37 s on 4 vCPUs (Intel Xeon).", "r²SCAN single point (5 atoms, 1,152 k-points): 83 s on 4 vCPUs (Intel Xeon).", "Together these used 17 vCPU-minutes."]}}